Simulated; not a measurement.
{"formula": "La3AlCrSe7", "space_group": "P1", "property": "refractive index and optical absorption", "method": {"name": "r²SCAN+rVV10 by independent particles, moved to HSE06's gap, without excitons, local fields, phonons or spin–orbit coupling", "program": "dft", "known_error": "We have no test on magnets, and in our tests on 54 other crystals with direct gaps over 1.2 eV, it missed the refractive index measured below the gap by 3% on average."}, "notes": ["HSE06 can open a false gap in a magnetic chalcogenide, pnictide or intermetallic compound of V, Cr, Fe, Co or Ni that is really a metal, or make a real gap far too wide: in one of our tests three times the measured one.", "The onsets share the error of HSE06's gap. In our tests on 44 magnetic insulators of 3d metals, HSE06 missed the measured gap, mostly an edge of absorption, by 0.7 eV on average, and was usually too wide.", "The remaining notes are on the crystal's structure and ground state.", "Without a U, the gap in r²SCAN+rVV10 of a compound with moments on an open d shell can be several times too narrow.", "r²SCAN+rVV10 can choose the wrong magnetic order, or give one to a crystal that really has none."], "caution": "Some of these results are doubtful; see the notes after them.", "values": {"refractive_index_at_long_wavelengths": 2.64, "electronic_permittivity": 6.96, "refractive_index_at_589_nm": 2.42, "refractive_index_at_589_nm_by_polarisation": {"along a": 1.7, "at 57° from b": 2.7, "at 27° from c": 2.71}, "birefringence_at_long_wavelengths": 0.117, "birefringence_at_589_nm": 1.016, "abbe_number": null, "onset_of_direct_absorption_at_1_per_μm_eV": 1.83, "onset_above_band_gap_eV": 0.07, "onset_of_direct_absorption_at_10_per_μm_eV": 1.88, "direct_absorption_at_589_nm_per_μm": 0.062, "efficiency_of_an_ideal_solar_cell_0.5_μm_thick_by_direct_absorption_percent": 16.4}, "structure": {"cell": {"a": 6.337, "b": 10.546, "c": 10.553, "alpha": 119.78, "beta": 90.26, "gamma": 90.37}, "sites": [["La", "1a", 0, 0, 0], ["La", "1a", 0, 0.9189, 0.5191], ["La", "1a", 0.0013, 0.521, 0.6042], ["La", "1a", 0.4968, 0.3763, 0.2295], ["La", "1a", 0.4996, 0.7721, 0.1458], ["La", "1a", 0.5015, 0.2922, 0.7494], ["Al", "1a", 0.4161, 0.8149, 0.7072], ["Al", "1a", 0.915, 0.4822, 0.042], ["Cr", "1a", 0.2889, 0.1483, 0.3767], ["Cr", "1a", 0.7908, 0.1494, 0.3763], ["Se", "1a", 0.0209, 0.2403, 0.6146], ["Se", "1a", 0.0426, 0.2878, 0.2833], ["Se", "1a", 0.0593, 0.9105, 0.2322], ["Se", "1a", 0.2723, 0.6677, 0.4683], ["Se", "1a", 0.2741, 0.0535, 0.7996], ["Se", "1a", 0.2739, 0.7249, 0.8562], ["Se", "1a", 0.2847, 0.4789, 0.0397], ["Se", "1a", 0.522, 0.385, 0.5203], ["Se", "1a", 0.5418, 0.0063, 0.4662], ["Se", "1a", 0.5584, 0.0547, 0.1413], ["Se", "1a", 0.7712, 0.2438, 0.954], ["Se", "1a", 0.7729, 0.5751, 0.8951], ["Se", "1a", 0.7738, 0.6281, 0.2805], ["Se", "1a", 0.7858, 0.8127, 0.7065]], "relaxed_in": "r²SCAN+rVV10", "starting_structure": "a guess, made by putting other elements into another crystal's structure, and relaxing or resizing it with learned potentials"}, "ground_state": {"method": "r²SCAN+rVV10", "program": "dft", "energy_above_hull_meV_per_atom": 0, "magnetic_order": "antiferromagnetic", "kind_of_order_is_decided_in_this_method": false}, "notes_on_the_results": {"notes": ["Every transition is moved up by 1.27 eV, which makes the least direct gap 1.83 eV, as in HSE06. The band gap in HSE06 is 1.76 eV, and without phonons nothing is absorbed between the two.", "The transition across r²SCAN+rVV10's least direct gap is weak: its Kane energy 2|p|²/m is 0.06 eV, as a mean over polarisations. The first transition at that point whose mean Kane energy is 1 eV or more lies 2.70 eV higher. But absorption is strong just above that gap, so the transition across the least direct gap doesn't describe the edge.", "The polarisations' onsets lie close together: their spread, from where one reaches 1 per μm to where all do, is 0.04 eV.", "Up to 9 eV, the mean ε₂, smoothed by 0.1 eV, has peaks of 3.1 at 1.9 eV, 1.9 at 3.2 eV and 10 at 6.9 eV.", "Light of 589 nm lies above the direct gap, so the index there is the real part of a complex one, which we haven't tested and which can change fast with the wavelength. The mean index doesn't rise from 656 nm to 486, where it is 3.48 and 2.93, so it has no Abbe number.", "Sunlight (AM1.5G) offers 20.8 mA/cm² above the band gap of 1.76 eV, of which a film 500 nm thick on a mirror, with no reflection at its front, absorbs 12.3 by direct transitions. With only the radiative loss of a perfect absorber with that gap, a film's efficiency would be 16.4%. That is as uncertain as the absorption near the edge.", "The shift exceeds the gap that it corrects, so the strength of the absorption near the edge is uncertain. Where that absorption is strong, the index is uncertain too, even at long wavelengths. In a magnet one shift for all transitions is crude, and those within an ion's own shell, which colour many such crystals, are missing. r²SCAN+rVV10 misplaces the f levels of La, so the transitions from or to them are unreliable.", "The remaining notes are on the crystal's structure and ground state.", "The crystal's relaxation began in space group P6_3 with 24 atoms in the primitive cell, and didn't keep that symmetry.", "The magnetic order is undecided, since the lowest states are too close to rank with confidence.", "The gap depends on the order: in r²SCAN+rVV10 and on the same k-points, another state, with a net moment of 4.0 μB per formula unit, has a gap that is 0.33 eV narrower.", "Against the structure on which the magnetic orders were first compared, the lowest one's relaxation shifts atoms by up to 0.13 Å."]}, "run_times": {"this_property": ["HSE06 single point with band energies (48 atoms, 4 k-points, bands at 3 k-points, spin-polarised): 2.7 min on 32 vCPUs (AMD EPYC).", "r²SCAN+rVV10 single point with independent-particle optics (48 atoms, 144 k-points, 708 bands, k·p interpolation between the k-points, spin-polarised): 49 min on 32 vCPUs (Intel Xeon).", "r²SCAN+rVV10 single point with independent-particle optics (48 atoms, 144 k-points, 1 k-point for the optics, 235 empty bands, spin-polarised): 41 min on 32 vCPUs (Intel Xeon).", "Together these used 50 vCPU-hours."]}}